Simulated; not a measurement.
{"material": "amorphous SiO₂/largely crystalline HfO₂ with an oxide layer of 75% Ti and 25% Ho", "family": "dipole layers between amorphous silica and largely crystalline hafnia", "design": {"dopant": "Ho", "codopant": "Ti", "share": 75}, "added_cations_1e14_per_cm2": {"Ho": 1.81, "Ti": 5.44}, "method": "Learned potentials made this structure. NEP89 quenched the two films, and PET-MAD relaxed them, and then, with every mass set to 25 u, melted the middle of the stack at 5000 K, held it at 3200 K for 4.5 ps, cooled it to 1400 K in 9 ps and then to 100 K, and relaxed it. r²SCAN in our DFT code at 500 eV (PAW, Γ point, dipole correction) then relaxed it for up to 12 steps, towards 0.12 eV/Å. Atoms tagged 0 stayed where the potentials put them, and those tagged 2 moved as one body. The undoped stacks' and crystalline oxides' values were calculated beforehand in our DFT code, with the same PAW files. A threshold shift is the vacuum step of a blank, which is the same stack with a layer of HfO₂, less this stack's. The learned potential is poor for open 4f shells, so it melted Y in place of Ho, and only the DFT relaxation tells the two apart. There Ho is trivalent, with its 4f electrons held in the core, so their levels are left out of the gap.", "check_against_measurements": "This method missed its check: for six elements, differences between mean shifts were 0.32 V off, where 0.25 was allowed and predicting no change gives 0.44. That supports a large change's direction, and not its size. The other quantities are unchecked. No measured shift was compared for Ho. Measured with Ti alone, in other stacks: about +0.25 V for 1 nm of its oxide (Maeng et al., Applied Physics Letters 96, 082905, 2010).", "limits": "There is no silicon channel, gate metal or fixed charge, and the layer was put at the interface by hand. The potentials have no explicit long-range electrostatics. PET-MAD's energies favour large dipoles more than r²SCAN's do, so it probably exaggerates differences between layers. The slab's free faces can set its gap. The melt's height is fixed by an assumed volume for each oxide, which the added thickness mostly repeats.", "note": "This is one small glass. Its step scatters from glass to glass by 0.6 to 1.2 V, depending on the layer, so only the mean of many is a prediction. A state's shares are as our DFT code divides it among the atoms, and another division would give other shares.", "caution": "Some of these results are doubtful; see the notes after them.", "zero_of_the_shifts": "The blank only adds HfO₂ to HfO₂, which should shift nothing, yet its vacuum step lies 0.26 ± 0.05 V from that of the stack with no layer, for an unknown cause. So the zero of these shifts is unsure by about that much, and those from the blank were mostly more negative than the measured ones. This layer's mean shift is negative from the blank and positive from the stack with no layer, so the calculation doesn't show which way it moves a threshold.", "threshold_shift_of_all_cells_V": {"mean": -0.212, "standard_error": 0.063, "cells": 127, "mean_from_the_stack_with_no_layer": 0.057}, "r2SCAN": {"vacuum_step_hafnia_less_silica_eV": -0.958, "slab_gap_eV": 3.323, "highest_filled_state_shares": {"Si": 0.0, "O": 0.95, "Hf": 0.04, "Ho": 0.0, "Ti": 0.01}, "lowest_empty_state_shares": {"Si": 0.0, "O": 0.2, "Hf": 0.03, "Ho": 0.0, "Ti": 0.76}, "threshold_shift_V": -0.447, "largest_force_left_eV_per_angstrom": 0.117, "dopants": {"Ho": {"effective_coordination_number": 6.6, "oxygen_bond_angstrom": 2.306, "share_of_its_oxygens_on_Si": 0.0, "share_of_its_oxygens_on_Hf": 0.79}, "Ti": {"effective_coordination_number": 4.47, "oxygen_bond_angstrom": 1.868, "share_of_its_oxygens_on_Si": 0.21, "share_of_its_oxygens_on_Hf": 0.67}}, "Si_O_Si_bridges": 45, "oxygens_on_one_Si": 6, "O_O_bonds": 0}, "structure_from_the_learned_potentials": {"cell_angstrom": [10.5, 10.5, 29.0], "elements": "Si O Si O O Si Si O Si O O O O Si O Si O O O O Si O Si O O Si Si Si O O O O Si O O Si O O O Si O O O Si O Si O O O O O O O Si Si O O O O O O O Si Si Si O Si O O Si O O O Hf O O O Hf Hf O Hf O O O O O O O O O O Hf O O O Hf O O O Hf O O O O O Hf O O O Hf O Hf O Hf Hf O Hf O O O O O Hf Hf O Hf Hf O O O Hf O Hf Hf O O Hf O O O Hf O Hf Hf O Ho Ti Ti O O O O O Ti Ti O O O Ti Ti O Ho O O O O O", "tags": "00001100011011111111101000011110101011010100110101001100111000000000110012211121221212212221111111212211222122122122121112221111221221122122211111111111111111111111111", "positions_angstrom": [[4.75, 7.036, 8.694], [2.42, 5.132, 5.948], [0.911, 1.338, 6.213], [9.968, 1.146, 5.444], [7.797, 0.518, 12.166], [7.302, 5.651, 9.341], [4.015, 5.354, 6.326], [6.361, 6.863, 8.904], [9.177, 10.267, 5.877], [10.028, 7.566, 9.54], [6.362, 1.552, 14.378], [8.077, 5.046, 8.047], [0.76, 3.536, 12.092], [4.032, 0.73, 11.145], [6.55, 4.354, 9.959], [10.012, 0.543, 14.375], [2.672, 4.344, 10.534], [9.104, 8.765, 11.548], [4.651, 0.814, 9.643], [3.53, 9.753, 11.337], [1.665, 4.822, 9.353], [4.184, 5.686, 7.935], [2.987, 8.342, 10.854], [8.884, 2.545, 8.159], [4.571, 6.675, 5.538], [6.017, 2.934, 6.301], [1.333, 4.062, 6.542], [6.598, 1.428, 12.775], [2.458, 7.616, 12.178], [6.547, 2.868, 12.085], [0.828, 0.233, 15.319], [9.097, 10.41, 7.517], [10.131, 4.454, 11.337], [2.568, 8.235, 5.557], [2.885, 1.842, 11.346], [8.727, 3.839, 7.186], [10.253, 0.316, 12.749], [5.136, 0.71, 12.423], [7.56, 3.459, 6.096], [9.337, 7.242, 10.955], [10.188, 4.301, 6.548], [7.021, 1.692, 9.799], [1.618, 2.688, 5.707], [0.97, 7.788, 8.91], [1.847, 8.808, 9.773], [9.219, 10.427, 11.534], [4.386, 8.223, 7.634], [0.133, 4.573, 9.798], [6.209, 0.022, 7.553], [9.608, 0.586, 10.025], [0.701, 8.116, 7.375], [10.209, 9.089, 5.357], [1.797, 6.383, 8.979], [2.368, 3.339, 11.793], [6.171, 10.5, 5.923], [0.667, 1.459, 7.813], [8.027, 6.393, 10.574], [3.193, 3.636, 13.134], [4.12, 7.43, 10.121], [5.818, 1.536, 5.462], [7.659, 10.104, 5.347], [1.819, 3.884, 8.063], [4.148, 8.184, 6.011], [5.887, 1.155, 8.662], [1.2, 8.951, 6.071], [4.926, 4.071, 5.908], [9.696, 1.158, 8.403], [5.078, 9.391, 5.422], [10.1, 6.054, 11.822], [7.283, 3.095, 10.652], [1.77, 10.483, 6.083], [5.759, 2.565, 7.872], [4.182, 4.257, 19.649], [4.356, 2.414, 23.229], [0.356, 9.418, 21.64], [4.149, 6.162, 17.734], [2.192, 4.416, 16.111], [8.093, 0.633, 18.53], [7.022, 7.664, 22.126], [9.467, 0.571, 19.961], [4.359, 5.913, 23.228], [3.213, 0.665, 23.65], [4.338, 0.825, 15.93], [5.655, 7.663, 23.598], [9.404, 2.003, 14.692], [0.358, 5.916, 21.64], [5.606, 9.417, 21.642], [1.516, 6.102, 18.032], [0.403, 4.164, 23.595], [8.132, 2.414, 21.837], [8.134, 5.915, 21.835], [8.026, 4.029, 18.184], [6.732, 0.61, 20.03], [4.308, 0.693, 19.453], [6.805, 9.585, 17.837], [5.466, 5.945, 19.553], [9.57, 4.533, 16.832], [1.552, 2.504, 18.014], [8.462, 4.165, 23.648], [0.158, 6.058, 19.59], [5.604, 2.416, 21.642], [3.214, 7.666, 23.65], [9.472, 4.428, 19.514], [1.601, 7.766, 19.988], [0.353, 2.414, 21.638], [9.608, 2.414, 23.225], [3.212, 4.165, 23.653], [3.966, 9.071, 17.952], [5.654, 4.164, 23.598], [9.61, 9.414, 23.228], [1.476, 0.649, 19.875], [9.607, 5.914, 23.225], [0.406, 0.666, 23.597], [5.605, 5.834, 16.195], [1.771, 4.165, 22.124], [2.884, 9.416, 21.838], [5.443, 9.333, 19.459], [5.606, 5.914, 21.641], [9.172, 2.282, 18.118], [9.577, 7.667, 19.47], [1.493, 4.17, 19.951], [8.464, 0.667, 23.653], [4.358, 9.415, 23.227], [7.021, 0.665, 22.127], [6.614, 7.668, 19.987], [0.124, 9.391, 19.496], [7.805, 8.73, 16.21], [4.794, 4.121, 15.385], [2.881, 2.416, 21.84], [2.885, 5.914, 21.838], [5.27, 2.469, 19.538], [5.654, 0.666, 23.6], [1.771, 0.664, 22.123], [2.65, 4.216, 18.172], [4.098, 6.483, 14.795], [8.133, 9.415, 21.844], [1.773, 7.665, 22.124], [6.67, 5.599, 17.945], [8.464, 7.662, 23.652], [0.405, 7.666, 23.596], [7.02, 4.165, 22.124], [6.649, 2.229, 17.944], [5.563, 2.469, 16.142], [0.221, 2.369, 19.514], [6.98, 7.038, 15.658], [0.399, 5.975, 15.72], [2.75, 7.611, 14.019], [2.928, 7.654, 18.507], [9.444, 9.862, 17.66], [6.768, 4.062, 19.96], [6.322, 9.453, 14.999], [1.482, 8.02, 15.338], [9.085, 9.827, 15.002], [8.93, 3.694, 15.293], [0.293, 9.17, 16.253], [8.776, 3.555, 11.143], [4.164, 2.76, 17.675], [3.657, 9.203, 14.124], [3.098, 4.768, 14.585], [4.962, 10.362, 14.487], [7.187, 3.874, 16.031], [2.861, 0.646, 17.828], [9.615, 7.687, 16.327], [1.8, 5.878, 13.985], [4.13, 7.563, 19.873], [1.417, 9.202, 17.822], [9.52, 4.906, 14.268]]}, "structure_after_r2SCAN": {"cell_angstrom": [10.5, 10.5, 29.0], "elements": "Si O Si O O Si Si O Si O O O O Si O Si O O O O Si O Si O O Si Si Si O O O O Si O O Si O O O Si O O O Si O Si O O O O O O O Si Si O O O O O O O Si Si Si O Si O O Si O O O Hf O O O Hf Hf O Hf O O O O O O O O O O Hf O O O Hf O O O Hf O O O O O Hf O O O Hf O Hf O Hf Hf O Hf O O O O O Hf Hf O Hf Hf O O O Hf O Hf Hf O O Hf O O O Hf O Hf Hf O Ho Ti Ti O O O O O Ti Ti O O O Ti Ti O Ho O O O O O", "tags": "00001100011011111111101000011110101011010100110101001100111000000000110012211121221212212221111111212211222122122122121112221111221221122122211111111111111111111111111", "positions_angstrom": [[4.75, 7.036, 8.694], [2.42, 5.132, 5.948], [0.911, 1.338, 6.213], [9.968, 1.146, 5.444], [7.816, 0.424, 12.046], [7.287, 5.634, 9.337], [4.015, 5.354, 6.326], [6.361, 6.863, 8.904], [9.177, 10.267, 5.877], [10.035, 7.514, 9.526], [6.424, 1.276, 14.244], [8.077, 5.046, 8.047], [0.753, 3.406, 11.99], [3.979, 0.64, 11.036], [6.529, 4.343, 9.969], [10.106, 0.287, 14.23], [2.672, 4.304, 10.498], [9.099, 8.702, 11.504], [4.635, 0.707, 9.56], [3.489, 9.681, 11.354], [1.656, 4.827, 9.347], [4.184, 5.686, 7.935], [2.944, 8.291, 10.82], [8.884, 2.545, 8.159], [4.571, 6.675, 5.538], [6.017, 2.934, 6.301], [1.333, 4.062, 6.542], [6.604, 1.303, 12.647], [2.334, 7.484, 12.047], [6.586, 2.807, 12.103], [0.926, -0.075, 15.134], [9.097, 10.41, 7.517], [10.13, 4.409, 11.338], [2.568, 8.235, 5.557], [2.783, 1.709, 11.104], [8.727, 3.839, 7.186], [10.332, 0.216, 12.602], [5.129, 0.649, 12.262], [7.56, 3.459, 6.096], [9.346, 7.183, 10.941], [10.188, 4.301, 6.548], [6.991, 1.684, 9.807], [1.618, 2.688, 5.707], [0.97, 7.788, 8.91], [1.846, 8.833, 9.731], [9.241, 10.35, 11.445], [4.386, 8.223, 7.634], [0.126, 4.587, 9.794], [6.209, 0.022, 7.553], [9.622, 0.559, 9.978], [0.701, 8.116, 7.375], [10.209, 9.089, 5.357], [1.814, 6.39, 8.985], [2.339, 3.19, 11.646], [6.171, 10.5, 5.923], [0.667, 1.459, 7.813], [8.029, 6.348, 10.567], [3.248, 3.316, 12.955], [4.121, 7.419, 10.117], [5.818, 1.536, 5.462], [7.659, 10.104, 5.347], [1.819, 3.884, 8.063], [4.148, 8.184, 6.011], [5.887, 1.155, 8.662], [1.2, 8.951, 6.071], [4.926, 4.071, 5.908], [9.696, 1.158, 8.403], [5.078, 9.391, 5.422], [10.097, 6.011, 11.826], [7.274, 3.087, 10.654], [1.77, 10.483, 6.083], [5.759, 2.565, 7.872], [4.192, 3.872, 19.379], [4.37, 2.023, 22.935], [0.37, 9.026, 21.347], [4.164, 5.766, 17.461], [2.162, 4.041, 15.853], [8.113, 0.26, 18.247], [7.036, 7.272, 21.832], [9.483, 0.186, 19.667], [4.372, 5.521, 22.934], [3.227, 0.273, 23.357], [4.393, 0.432, 15.709], [5.669, 7.271, 23.304], [9.45, 1.7, 14.623], [0.372, 5.525, 21.346], [5.62, 9.025, 21.348], [1.518, 5.723, 17.732], [0.417, 3.772, 23.301], [8.146, 2.022, 21.543], [8.148, 5.523, 21.541], [8.029, 3.668, 17.952], [6.75, 0.211, 19.734], [4.324, 0.302, 19.162], [6.825, 9.211, 17.531], [5.457, 5.574, 19.275], [9.57, 4.247, 16.581], [1.553, 2.114, 17.727], [8.476, 3.773, 23.354], [0.177, 5.676, 19.299], [5.617, 2.024, 21.348], [3.228, 7.274, 23.356], [9.484, 4.051, 19.257], [1.615, 7.373, 19.698], [0.367, 2.022, 21.344], [9.622, 2.022, 22.931], [3.226, 3.773, 23.359], [3.983, 8.69, 17.664], [5.668, 3.772, 23.304], [9.624, 9.022, 22.935], [1.501, 0.264, 19.581], [9.621, 5.522, 22.932], [0.42, 0.274, 23.304], [5.672, 5.454, 15.944], [1.785, 3.773, 21.831], [2.898, 9.024, 21.544], [5.469, 8.95, 19.159], [5.62, 5.522, 21.347], [9.175, 1.926, 17.846], [9.598, 7.28, 19.15], [1.508, 3.786, 19.656], [8.478, 0.275, 23.359], [4.372, 9.023, 22.933], [7.035, 0.273, 21.833], [6.622, 7.286, 19.689], [0.138, 9.002, 19.217], [7.841, 8.391, 15.905], [4.79, 3.753, 15.181], [2.895, 2.024, 21.546], [2.899, 5.522, 21.544], [5.27, 2.082, 19.272], [5.668, 0.274, 23.306], [1.784, 0.272, 21.829], [2.659, 3.826, 17.9], [4.14, 6.121, 14.58], [8.147, 9.023, 21.551], [1.787, 7.273, 21.83], [6.697, 5.254, 17.703], [8.478, 7.27, 23.358], [0.419, 7.274, 23.303], [7.034, 3.773, 21.83], [6.661, 1.86, 17.681], [5.562, 2.113, 15.937], [0.235, 1.983, 19.223], [6.993, 6.71, 15.393], [0.44, 5.63, 15.471], [2.781, 7.267, 13.849], [2.942, 7.276, 18.211], [9.461, 9.477, 17.37], [6.777, 3.665, 19.678], [6.457, 9.169, 14.644], [1.579, 7.658, 15.187], [9.19, 9.52, 14.742], [8.922, 3.412, 15.071], [0.319, 8.829, 15.995], [8.773, 3.527, 11.103], [4.139, 2.352, 17.432], [3.778, 8.813, 13.938], [3.131, 4.444, 14.388], [5.019, 10.028, 14.238], [7.172, 3.59, 15.802], [2.867, 0.26, 17.57], [9.649, 7.341, 15.958], [1.838, 5.554, 13.741], [4.134, 7.187, 19.588], [1.434, 8.842, 17.566], [9.571, 4.57, 14.001]]}, "notes_on_the_results": {"known_limit": "Where our DFT code holds a lanthanide's 4f shell in the core, it uses pslibrary's PAW files with an added f projector. That projector was set by agreement with VASP, so a repeat in VASP isn't wholly independent. "}, "run_times": ["melt and quench of 2 cells with the learned potential PET-MAD, 64 runs (167 atoms): 1,998 to 6,622 s each on 4 vCPUs (AMD EPYC, Intel Xeon).", "r²SCAN relaxation in our DFT code, 128 runs (167 atoms): 124 to 1,223 s each on 16 vCPUs (AMD EPYC, Intel Xeon).", "HSE06 single point in our DFT code, 4 runs (167 atoms): 518 to 1,206 s each on 16 vCPUs (AMD EPYC, Intel Xeon)."]}